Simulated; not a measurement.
{"series": "Responses to fields and strains: ZrO2 with 2n Fe on cation sites and n anion vacancies, in a cell of 32 formula units, stress-free", "what_changes": "the number n", "about": "These values are gathered from the members' own records, and the series may have further members that aren't given here. A pair of members is compared in the methods that have both. The methods disagree on it if two put it in opposite orders, each by more than any stated margin, and it's otherwise too close to tell if one is within that margin. Signs are counted likewise. A percentage is null where the mean size is within the margin. Agreement between methods doesn't show that they're right.", "quantities": [{"quantity": "the polar phase's mean static permittivity", "methods_and_checks": ["DFT, for one domain at 0 K, from structures that the learned potential PET-MAD proposed. Each functional has its own relaxations. Against measurements, the static permittivity of stress-free cells in r²SCAN+rVV10 had errors of −31 to +145% (8 values) in HfO2 and its alloys and −11 to +27% (6 values) in ZrO2 and its alloys."], "members": [{"member": "n = 0 (Zr32O64)", "r²SCAN+rVV10": 25.0, "r²SCAN": 25.8, "PBEsol": 26.4, "LDA": 24.5, "HSE06": 24.8}, {"member": "n = 1 (Zr30Fe2O63)", "r²SCAN+rVV10": 26.6, "r²SCAN": 27.4, "PBEsol": 28.0, "LDA": 26.6, "HSE06": 26.1}, {"member": "n = 2 (Zr28Fe4O62)", "note": "In r²SCAN and HSE06 the polar cell lies 25 to 26% of the way from the pure phase to the tetragonal phase, so its piezoelectric constants can be far from an undistorted one's. In LDA the polar phase's gap is under 0.6 eV, where a functional's error in the gap can weigh heavily on the responses.", "r²SCAN+rVV10": 27.9, "r²SCAN": 28.2, "PBEsol": 30.1, "LDA": 30.2, "HSE06": 26.7}, {"member": "n = 3 (Zr26Fe6O61)", "note": "Its own record lists a doubt. In PBEsol the polar phase's gap is under 0.6 eV, where a functional's error in the gap can weigh heavily on the responses.", "r²SCAN+rVV10": 31.8, "r²SCAN": 29.5, "PBEsol": 29.9, "HSE06": 27.5}], "agreement": {"margin": 0.3, "all methods": {"on_each_member's_sign": {"agree": 4, "disagree": 0}, "on_each_pair's_order": {"agree": 5, "disagree": 0, "too_close_to_tell": 1}}, "r²SCAN against r²SCAN+rVV10": {"on_each_member's_sign": {"agree": 4, "disagree": 0}, "on_each_pair's_order": {"agree": 6, "disagree": 0}, "mean_difference": -0.1, "mean_absolute_difference_as_percent_of_the_mean_size": 3.8, "mean_absolute_difference_in_changes_between_members_as_percent_of_their_mean_size": 45.2}, "PBEsol against r²SCAN+rVV10": {"on_each_member's_sign": {"agree": 4, "disagree": 0}, "on_each_pair's_order": {"agree": 5, "disagree": 0, "too_close_to_tell": 1}, "mean_difference": 0.775, "mean_absolute_difference_as_percent_of_the_mean_size": 6.2, "mean_absolute_difference_in_changes_between_members_as_percent_of_their_mean_size": 56.7}, "HSE06 against r²SCAN+rVV10": {"on_each_member's_sign": {"agree": 4, "disagree": 0}, "on_each_pair's_order": {"agree": 6, "disagree": 0}, "mean_difference": -1.55, "mean_absolute_difference_as_percent_of_the_mean_size": 5.6, "mean_absolute_difference_in_changes_between_members_as_percent_of_their_mean_size": 59.9}, "LDA against r²SCAN+rVV10": {"on_each_member's_sign": {"agree": 3, "disagree": 0}, "on_each_pair's_order": {"agree": 3, "disagree": 0}, "mean_difference": 0.6, "mean_absolute_difference_as_percent_of_the_mean_size": 3.5, "mean_absolute_difference_in_changes_between_members_as_percent_of_their_mean_size": 96.6}}}, {"quantity": "the polar phase's e33, in C/m²", "methods_and_checks": ["DFT, for one domain at 0 K, from structures that the learned potential PET-MAD proposed. Each functional has its own relaxations. Signs are for an axis along the polarisation, as counted from the fluorite structure. This quantity wasn't checked against measurements in HfO2 or ZrO2."], "members": [{"member": "n = 0 (Zr32O64)", "r²SCAN+rVV10": -1.66, "PBEsol": -1.56, "LDA": -1.78, "HSE06": -1.41}, {"member": "n = 1 (Zr30Fe2O63)", "r²SCAN+rVV10": -1.31, "r²SCAN": -1.18, "PBEsol": -1.24, "LDA": -1.38, "HSE06": -1.15}, {"member": "n = 2 (Zr28Fe4O62)", "note": "In r²SCAN and HSE06 the polar cell lies 25 to 26% of the way from the pure phase to the tetragonal phase, so its piezoelectric constants can be far from an undistorted one's. In LDA the polar phase's gap is under 0.6 eV, where a functional's error in the gap can weigh heavily on the responses.", "r²SCAN": -1.37, "PBEsol": -1.54, "LDA": -1.86, "HSE06": -1.33}, {"member": "n = 3 (Zr26Fe6O61)", "note": "Its own record lists a doubt. In PBEsol the polar phase's gap is under 0.6 eV, where a functional's error in the gap can weigh heavily on the responses.", "r²SCAN": -2.51, "PBEsol": -2.25, "HSE06": -2.25}]}, {"quantity": "the polar phase's d33 with its plane clamped, in pm/V", "methods_and_checks": ["DFT, for one domain at 0 K, from structures that the learned potential PET-MAD proposed. Each functional has its own relaxations. Signs are for an axis along the polarisation, as counted from the fluorite structure. This quantity wasn't checked against measurements in HfO2 or ZrO2."], "members": [{"member": "n = 0 (Zr32O64)", "r²SCAN+rVV10": -4.43, "r²SCAN": -3.9, "PBEsol": -4.29, "LDA": -4.76, "HSE06": -3.56}, {"member": "n = 1 (Zr30Fe2O63)", "r²SCAN+rVV10": -3.45, "r²SCAN": -3.13, "PBEsol": -3.42, "LDA": -3.64, "HSE06": -2.95}, {"member": "n = 2 (Zr28Fe4O62)", "note": "In r²SCAN and HSE06 the polar cell lies 25 to 26% of the way from the pure phase to the tetragonal phase, so its piezoelectric constants can be far from an undistorted one's. In LDA the polar phase's gap is under 0.6 eV, where a functional's error in the gap can weigh heavily on the responses.", "r²SCAN": -3.88, "PBEsol": -4.6, "LDA": -5.56, "HSE06": -3.66}, {"member": "n = 3 (Zr26Fe6O61)", "note": "Its own record lists a doubt. In PBEsol the polar phase's gap is under 0.6 eV, where a functional's error in the gap can weigh heavily on the responses.", "r²SCAN": -7.78, "PBEsol": -7.36, "HSE06": -6.67}]}, {"quantity": "the tetragonal phase's mean static permittivity", "methods_and_checks": ["DFT, for one domain at 0 K, from structures that the learned potential PET-MAD proposed. Each functional has its own relaxations. Against measurements, the static permittivity of stress-free cells in r²SCAN+rVV10 had errors of −31 to +145% (8 values) in HfO2 and its alloys and −11 to +27% (6 values) in ZrO2 and its alloys."], "members": [{"member": "n = 0 (Zr32O64)", "r²SCAN+rVV10": 48.7, "r²SCAN": 56.8, "PBEsol": 51.5, "LDA": 40.2, "HSE06": 52.3}, {"member": "n = 1 (Zr30Fe2O63)", "note": "Its own record lists a doubt. In r²SCAN+rVV10 the tetragonal cell would deform if it were wholly free, so its permittivity is only that of a held cell. The other methods weren't tested for that.", "PBEsol": 50.5, "LDA": 40.2, "HSE06": 50.9}, {"member": "n = 2 (Zr28Fe4O62)", "note": "In every method the tetragonal cell has distorted with the cell's own period, and only 38 to 48% of the Hf and Zr that could have eight bonds keep them. That can halve its permittivity. In LDA the tetragonal phase's gap is under 0.6 eV, where a functional's error in the gap can weigh heavily on the responses.", "r²SCAN+rVV10": 28.8, "r²SCAN": 29.9, "PBEsol": 31.3, "LDA": 29.5, "HSE06": 28.6}, {"member": "n = 3 (Zr26Fe6O61)", "note": "In r²SCAN+rVV10, r²SCAN, PBEsol and HSE06 the tetragonal cell has distorted with the cell's own period, and only 49 to 62% of the Hf and Zr that could have eight bonds keep them. That can halve its permittivity. The other methods are in a less distorted form. In LDA the tetragonal phase's gap is under 0.6 eV, where a functional's error in the gap can weigh heavily on the responses.", "r²SCAN+rVV10": 35.0, "r²SCAN": 36.6, "PBEsol": 39.8, "LDA": 36.1, "HSE06": 33.9}]}, {"quantity": "the monoclinic phase's mean static permittivity", "methods_and_checks": ["DFT, for one domain at 0 K, from structures that the learned potential PET-MAD proposed. Each functional has its own relaxations. Against measurements, the static permittivity of stress-free cells in r²SCAN+rVV10 had errors of −31 to +145% (8 values) in HfO2 and its alloys and −11 to +27% (6 values) in ZrO2 and its alloys."], "members": [{"member": "n = 0 (Zr32O64)", "r²SCAN+rVV10": 19.8, "r²SCAN": 20.1, "PBEsol": 20.6, "LDA": 19.5, "HSE06": 19.2}, {"member": "n = 1 (Zr30Fe2O63)", "r²SCAN+rVV10": 20.0, "r²SCAN": 20.4, "PBEsol": 21.2, "LDA": 20.1, "HSE06": 19.4}, {"member": "n = 2 (Zr28Fe4O62)", "note": "Its own record lists a doubt. In LDA the monoclinic phase's gap is under 0.6 eV, where a functional's error in the gap can weigh heavily on the responses.", "r²SCAN+rVV10": 20.9, "r²SCAN": 21.5, "PBEsol": 22.5, "LDA": 21.3, "HSE06": 20.4}, {"member": "n = 3 (Zr26Fe6O61)", "note": "Its own record lists a doubt. In PBEsol the monoclinic phase's gap is under 0.6 eV, where a functional's error in the gap can weigh heavily on the responses. In the monoclinic phase the DFT code warned of lower_energy_magnetic_state.", "r²SCAN+rVV10": 19.9, "r²SCAN": 20.2, "PBEsol": 21.4, "HSE06": 19.2}], "agreement": {"margin": 0.2, "all methods": {"on_each_member's_sign": {"agree": 4, "disagree": 0}, "on_each_pair's_order": {"agree": 3, "disagree": 0, "too_close_to_tell": 3}}, "r²SCAN against r²SCAN+rVV10": {"on_each_member's_sign": {"agree": 4, "disagree": 0}, "on_each_pair's_order": {"agree": 3, "disagree": 0, "too_close_to_tell": 3}, "mean_difference": 0.4, "mean_absolute_difference_as_percent_of_the_mean_size": 2.0, "mean_absolute_difference_in_changes_between_members_as_percent_of_their_mean_size": 29.4}, "PBEsol against r²SCAN+rVV10": {"on_each_member's_sign": {"agree": 4, "disagree": 0}, "on_each_pair's_order": {"agree": 3, "disagree": 0, "too_close_to_tell": 3}, "mean_difference": 1.28, "mean_absolute_difference_as_percent_of_the_mean_size": 6.3, "mean_absolute_difference_in_changes_between_members_as_percent_of_their_mean_size": 79.4}, "HSE06 against r²SCAN+rVV10": {"on_each_member's_sign": {"agree": 4, "disagree": 0}, "on_each_pair's_order": {"agree": 3, "disagree": 0, "too_close_to_tell": 3}, "mean_difference": -0.6, "mean_absolute_difference_as_percent_of_the_mean_size": 3.0, "mean_absolute_difference_in_changes_between_members_as_percent_of_their_mean_size": 17.6}, "LDA against r²SCAN+rVV10": {"on_each_member's_sign": {"agree": 3, "disagree": 0}, "on_each_pair's_order": {"agree": 2, "disagree": 0, "too_close_to_tell": 1}, "mean_difference": 0.0667, "mean_absolute_difference_as_percent_of_the_mean_size": 1.3, "mean_absolute_difference_in_changes_between_members_as_percent_of_their_mean_size": 63.6}}}]}